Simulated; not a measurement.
{"formula": "MgZrIrIn", "space_group": "F-43m", "property": "point defect", "of": {"defect": "Sn on In's site"}, "method": {"name": "HSE06 supercell at one k-point, with the atoms held where r²SCAN left them after a search in PBEsol, and corrected for its size", "program": "VASP 6.6.1, with our DFT code for the band gap and the permittivities, and pydefect 0.10.1 for the correction"}, "notes": ["Charges from +1 to −1 were calculated, in a supercell of 52 atoms whose images lie 10.4 Å apart. There, at one mean-value k-point, away from Γ, VASP relaxed ten defect structures with PBEsol, and then, with r²SCAN, the best at each charge that the defect held. A relaxation stops, often at its first step in the second functional, once it is predicted to gain under 4 meV more in the first or 8 meV in the second, and that gain is counted. One that runs out of steps may have up to 50 meV left. The size correction (after Kumagai and Oba) uses a static permittivity of 36.", "Only the nearest neighbours are listed, so longer bonds may be left out.", "A shallow level's depth isn't the hybrid's own, since the model takes its mass and permittivity from the study in r²SCAN.", "The remaining notes are on the crystal's structure and ground state.", "In an intermetallic compound, boride, carbide or silicide of a transition metal, the gap in r²SCAN can be too wide as well as too narrow."], "caution": "Some of these results are doubtful; see the notes after them.", "values": {"host_band_gap_eV": 1.1, "stable_charges": [1, 0], "transition_levels": [{"charges": "+1/0", "above_valence_band_eV": 1.09, "below_conduction_band_eV": 0.01, "kind": "shallow donor"}]}, "structure": {"cell": {"a": 6.596}, "sites": [["Mg", "4a", 0, 0, 0], ["Zr", "4c", 0.25, 0.25, 0.25], ["Ir", "4b", 0.5, 0.5, 0.5], ["In", "4d", 0.75, 0.75, 0.75]], "relaxed_in": "r²SCAN", "starting_structure": "a calculated one from the Open Quantum Materials Database"}, "ground_state": {"method": "r²SCAN", "program": "our DFT code", "energy_above_hull_meV_per_atom": 28, "magnetic_order": "none"}, "notes_on_the_results": {"notes": ["VASP then ran HSE06 on two of the defect's structures and on the perfect cell, with the atoms held. Those are the states that were stable in r²SCAN or might become so, and the hybrid hasn't tested any other charge. The valence-band top is the perfect cell's highest level, moved by r²SCAN's step from its k-point to the true top, and the gap of 1.1 eV is HSE06's by our DFT code. These values leave out spin–orbit coupling, which narrows the ground state's gap by 0.02 eV.", "As the Fermi level rises through the gap, the defect's charge goes from +1 to 0. (+1/0) is shallow: no deeper state of its electron was found, and a hydrogen-like model with a calculated band mass of 1.1 free-electron masses binds it by roughly 0.011 eV. No negative state was found to be stable in the gap.", "Counting from the valence-band top, the study from r²SCAN's energies, in the same gap, has (+1/0) shallow, about 0.011 eV from the conduction-band bottom by a hydrogen-like model.", "At a charge of +1, it has 4 Ir at 2.81 Å, 4 Mg at 2.89 Å and 6 Zr at 3.30 Å, where In had 4 Mg at 2.86 Å, 4 Ir at 2.86 Å and 6 Zr at 3.30 Å.", "In HSE06 some of the charge is in a band at a charge of 0, so that state is left out.", "This method can miss carriers that trap themselves on low-spin Co in its oxides, so it may miss one on Ir here, and a shallow level may in truth be deep. At a charge of −1 the extra electrons spread widely from each of the search's usual starting structures that settled in PBEsol, whose conduction band lies too low. So four distorted starting structures were relaxed again at a k-point where that band lies 0.29 eV higher. None gave a settled structure with those electrons localised in the gap. A DX centre isn't ruled out.", "These further numbers aren't settled. A state at a charge of 0 isn't counted, since some of the charge is in a band. If it is counted, then by HSE06's own states, at +1 and 0, (+1/0) lies 0.00 eV inside the conduction band. The energy of so spread an electron depends on the cell. At its one k-point, the perfect crystal's lowest empty level lies 0.23 eV above the conduction-band bottom, and the electron gains up to 0.14 eV by exchange with itself."], "on_the_method": {"known_error": "Twenty donors' levels were 0.13 eV from measured ones on average, but the eight deeper than 0.1 eV were 0.3 off and the worst 1.2."}}, "run_times": {"this_property": ["Our DFT code, r²SCAN single point (4 atoms, 5×5×5 k-mesh): 4 s on 4 vCPUs (AMD EPYC).", "Our DFT code, HSE06 single point with band energies (4 atoms, 6×6×6 k-mesh, bands at 2 k-points): 23 s on 16 vCPUs (AMD EPYC).", "Our DFT code, r²SCAN single point with band energies (4 atoms, 7×7×7 k-mesh, bands at 4 k-points): 3 s on 4 vCPUs (AMD EPYC).", "Our DFT code, r²SCAN DFPT Γ-point phonons, permittivity and Born charges with their ground state (4 atoms, 6×6×6 k-mesh, further k-points of its own for the field's response): 15 s on 4 vCPUs (AMD EPYC).", "pydefect, finite-size charge corrections, 10 runs: 2 to 3 s each on 4 vCPUs (AMD EPYC), summing to 27 s.", "Its runs, timed or not, include those on the perfect crystal, and the semilocal search for the defect's structures."]}}